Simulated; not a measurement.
{"formula": "CsLuZnTeSe2", "space_group": "Cmcm", "property": "relaxed structure and formation energy", "method": {"name": "r²SCAN+rVV10", "program": "dft"}, "notes": ["A learned potential took the relaxation's first steps, and DFT finished it. No distortion of lower symmetry was looked for, except any that an order of spins or orbitals brings, so the crystal may be unstable against one.", "The values with spin–orbit coupling rest on a further run, with no atom moved. All the others leave it out.", "The hull is built from a list of measured and predicted phases of these elements, in the same method. Most of those were relaxed by a learned potential and then loosely by DFT, which in a few left the potential's cell as it was.", "Our list of phases has no other structure of this formula, so none was compared.", "The gap in r²SCAN+rVV10 is typically 20 to 30% too narrow, by our tests.", "With spin–orbit coupling a gap in r²SCAN+rVV10 is usually too narrow, so it needn't be nearer the real one than the gap without."], "structure": {"cell": {"a": 4.143, "b": 16.52, "c": 11.152}, "sites": [["Cs", "4c", 0, 0.2378, 0.25], ["Lu", "4a", 0, 0, 0], ["Zn", "4c", 0, 0.5315, 0.25], ["Te", "4c", 0, 0.9286, 0.25], ["Se", "8f", 0, 0.3919, 0.5635]], "relaxed_in": "r²SCAN+rVV10", "before_relaxation": {"source": "a calculated one from the Open Quantum Materials Database", "space_group": "Cmcm", "cell": {"a": 4.19, "b": 16.957, "c": 11.281}, "sites": [["Cs", "4c", 0, 0.2344, 0.25], ["Lu", "4a", 0, 0, 0], ["Zn", "4c", 0, 0.5287, 0.25], ["Te", "4c", 0, 0.9275, 0.25], ["Se", "8f", 0, 0.3949, 0.5641]]}}, "values": {"formation_energy_eV_per_atom": -1.478, "energy_above_hull_meV_per_atom": 27, "cohesive_energy_eV_per_atom": 3.97, "band_gap_eV": 2.21, "gap_is_direct": false, "least_direct_gap_eV": 2.29, "density_g_per_cm3": 5.73, "volume_Å3_per_atom": 31.8, "magnetic_order": "none", "formation_energy_with_spin_orbit_eV_per_atom": -1.473, "band_gap_with_spin_orbit_eV": 2.07, "least_direct_gap_with_spin_orbit_eV": 2.13, "dimensions_of_bonding": 3, "is_polar": false, "nearest_neighbours_Å": {"Zn–Se": 2.43, "Zn–Te": 2.68, "Lu–Se": 2.82, "Cs–Se": 3.63}, "neighbours": {"Cs": "6 Se (4 at 3.63 and 2 at 4.33 Å), 2 Te at 3.77 Å, 2 Zn at 3.99 Å and 2 Cs at 4.14 Å", "Lu": "4 Se at 2.82 Å and 2 Te at 3.03 Å [LuSe₄Te₂ octahedron, angles 86 to 94°]", "Zn": "2 Se at 2.43 Å (117° apart) and 2 Te at 2.68 Å [ZnSe₂Te₂ tetrahedron, angles 101 to 117°]", "Te": "2 Zn at 2.68 Å (101° apart), 2 Lu at 3.03 Å and 2 Cs at 3.77 Å", "Se": "1 Zn at 2.43 Å, 2 Lu at 2.82 Å and 3 Cs (2 at 3.63 and 1 at 4.33 Å)"}, "shortest_distances_of_other_pairs_Å": {"Lu–Zn": 3.51}, "lowest_mixture_of_other_formulas": [{"formula": "CsLu3Se5", "space_group": "Pnma", "share_of_atoms": 0.375, "formation_energy_eV_per_atom": -2.071, "structure_is_by_analogy": true}, {"formula": "Cs2Zn3Te4", "space_group": "Ibam", "share_of_atoms": 0.375, "formation_energy_eV_per_atom": -0.86, "structure_is_by_analogy": true}, {"formula": "CsLuZnSe3", "space_group": "Cmcm", "share_of_atoms": 0.25, "formation_energy_eV_per_atom": -1.624, "structure_is_by_analogy": true}], "energy_above_that_mixture_meV_per_atom": 27}, "notes_on_the_results": {"notes": ["Through its 2 Te and 4 Se, Lu shares edges with 2 Lu and 4 Zn, and corners with 2 Lu (Lu–Te–Lu 134°). Through its 2 Te and 2 Se, Zn shares edges with 4 Lu, and corners with 2 Zn (Zn–Te–Zn 101°). That count leaves out Cs.", "The formation energy is relative to bcc Cs, hcp Lu (ferromagnetic in r²SCAN+rVV10, unlike the real metal; the moments lower that metal by about 25 meV per Lu atom), hcp Zn, trigonal Te and trigonal Se.", "No moments survive from a start with parallel spins.", "The band gap is indirect, from Γ to the zone-boundary point k = (0, 1, 0). The least direct gap lies at the zone-boundary point k = (0, 1, 0). Here k is in the reciprocal axes of the conventional cell."], "on_the_method": {"known_error": "On compounds with a large volume per atom in our tests, it missed measured formation enthalpies by 0.06 eV per atom and volumes by 1.7% on average. Its competing phases and elements may have used any of our builds. Put on one zero, their energies agreed within 0.13 meV per atom in nine of ten, but about one magnetic run in fifty ended in another state."}}, "run_times": {"relaxation_and_ground_state": ["The learned potential PET-MAD, first guess at the structure, which DFT may not use (12 atoms): 11 s on 4 vCPUs (AMD EPYC).", "r²SCAN+rVV10 single point, 3 runs (12 atoms): from 15 s (20 k-points) to 40 s (24 k-points, spin-polarised) on 4 vCPUs (Intel Xeon), summing to 79 s.", "r²SCAN+rVV10 relaxation (12 atoms, 24 k-points, 6 steps): 35 s on 4 vCPUs (Intel Xeon).", "r²SCAN+rVV10 single point with band energies (12 atoms, 24 k-points, bands at 49 k-points): 12 s on 16 vCPUs (Intel Xeon).", "r²SCAN+rVV10 single point with band energies (12 atoms, 24 k-points, bands at 8 k-points): 20 s on 4 vCPUs (Intel Xeon).", "r²SCAN+rVV10+SOC single point with band energies, 2 runs (12 atoms, 20 k-points): 17 s (bands at 9 k-points) and 17 s (with a search for the band edges over many further k-points) on 16 vCPUs (Intel Xeon).", "Together these used 22 vCPU-minutes."]}}